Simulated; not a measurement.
{"formula": "PtSnSe4", "space_group": "C2/m", "property": "large polarons", "method": {"name": "r²SCAN+rVV10, by Fröhlich's model and Feynman's solution of it, from the band masses, the Born charges and the vibrations at Γ, with the response to a field in r²SCAN", "program": "dft", "known_error": "In our tests on six simple semiconductors and halides, the electrons' coupling lay within 20% of the value that follows from measurements in five (listed by Devreese, arXiv:cond-mat/0004497) and was half of it in CuCl (whose measured phonon we took from memory), and holes, edges of d or f bands and compounds of Pb, Bi or Po weren't tested."}, "notes": ["Spin–orbit coupling is left out. Where an edge is made of the levels of Pt or Sn or Se, other than s levels, it can change that carrier's mass severalfold, and the other values change with the mass.", "Masses are in electron masses, at the polar phonons' energy from each band edge, and α is the Fröhlich coupling. The model leaves out short-range forces, which can trap a carrier whatever its α.", "Here k is in the reciprocal vectors of the cell that is given."], "caution": "Some of these results are doubtful; see the notes after them.", "structure": {"cell": {"a": 11.817, "b": 3.775, "c": 6.51, "beta": 100.85}, "sites": [["Pt", "2a", 0, 0, 0], ["Sn", "2d", 0, 0.5, 0.5], ["Se", "4i", 0.129, 0, 0.3553], ["Se", "4i", 0.3808, 0, 0.1054]], "relaxed_in": "r²SCAN+rVV10", "starting_structure": "a calculated one from the Open Quantum Materials Database"}, "values": {"electron_frohlich_coupling": null, "electron_polaron_binding_meV": null, "electron_polaron_mass_m_e": null, "hole_frohlich_coupling": 0.375, "hole_polaron_binding_meV": 7.5, "hole_polaron_mass_m_e": 0.4, "mean_longitudinal_polar_phonon_meV": 20}, "ground_state": {"method": "r²SCAN+rVV10", "program": "dft", "energy_above_hull_meV_per_atom": 7, "magnetic_order": "none"}, "notes_on_the_results": {"notes": ["ε∞ is 12.43 and ε₀ is 16.5, and 1/ε∞ − 1/ε₀, as a mean over directions, is 0.0189. The longitudinal polar modes that screen most lie between 11 and 29 meV.", "Electrons, at a point near k = (0.68, 0.23, 0.17): the conductivity mass is 0.46, and α uses ⟨√m⟩² = 0.55. Summed over the polar modes, α is 0.37, and with a mean phonon of 20 meV the length √(ħ/2mω) is 18.7 Å. The polaron is bound by 7.4 meV, and its mass is 0.50. With the band's anisotropy, the coupling is taken to add to the polaron's mass as α = 0.46 would in a round band. By direction and band, the masses run from about 0.22 to 1.4 or more, so one mass stands for them only roughly. None of these numbers for the electrons counts as a value, since in r²SCAN+rVV10 another valley at the zone-boundary point k = (0.5, 0.5, −0.5), or a flat stretch of the band, lies within 0.05 eV of their edge, and the model leaves that out.", "Holes, at Γ: the conductivity mass is 0.36, and α uses ⟨√m⟩² = 0.50. Summed over the polar modes, α is 0.37, and with a mean phonon of 20 meV the length √(ħ/2mω) is 19.6 Å. The polaron is bound by 7.5 meV, and its mass is 0.40. With the band's anisotropy, the coupling is taken to add to the polaron's mass as α = 0.50 would in a round band. By direction and band, the masses run from about 0.14 to 1.4 or more, so one mass stands for them only roughly.", "With so narrow a calculated gap, ε∞ and a light band's mass can be far off, and the polarons' values with them.", "The remaining notes are on the crystal's structure and ground state.", "The crystal's relaxation began in space group P-1 with 6 atoms in the primitive cell, and ended within 0.03 Å of the higher symmetry of space group C2/m.", "The crystal lies 7 meV per atom above another structure of this formula, one from our own calculations in space group P-1.", "At its size, the gap in r²SCAN+rVV10 is typically 20 to 40% too narrow, by our tests, and can be under half the real one."]}, "run_times": {"this_property": ["r²SCAN+rVV10 finite-difference Γ-point phonons with their ground state (6 atoms, 160 k-points): 58 s on 16 vCPUs (AMD EPYC).", "r²SCAN DFPT permittivity and Born charges with their ground state (6 atoms, 160 k-points, 360-point k-mesh for the density and further k-points of its own for the field's response): 50 s on 16 vCPUs (AMD EPYC).", "r²SCAN+rVV10 single point with band energies (6 atoms, 160 k-points, bands at 393 k-points): 10 s on 16 vCPUs (AMD EPYC).", "r²SCAN+rVV10 single point with band energies, 5 runs (6 atoms, 160 k-points): from 9 s (bands at 1 k-point) to 15 s (bands at 98 k-points) on 4 vCPUs (AMD EPYC), summing to 56 s.", "Together these used 35 vCPU-minutes."]}}